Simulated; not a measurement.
{"formula": "Ba2WO3F4", "space_group": "Cc", "property": "point defect", "of": {"defect": "Pm on Ba's site", "site": ["Ba", "4a", 0, 0.1181, 0]}, "method": {"name": "DD-RSH-CAM supercell at one k-point, with the atoms held where r²SCAN left them after a search in PBEsol, and corrected for its size, with the 4f electrons of Pm held in the core, as many as Pm³⁺ has", "program": "VASP 6.6.1, with our DFT code for the band gap and the permittivities, and pydefect 0.10.1 for the correction", "known_error": "This sort of defect wasn't checked systematically, but donors' levels deeper than 0.1 eV were 0.4 eV from measured ones on average, and anion vacancies' 0.2 eV; any level at which the 4f shell of Pm gains or loses an electron is missing, and so is any charge that needs one."}, "notes": ["Charges from +1 to −1 were calculated, in a supercell of 80 atoms whose images lie 11.5 Å apart. There, at one mean-value k-point, away from Γ, VASP relaxed twelve defect structures with PBEsol, and then, with r²SCAN, the best at each charge that the defect held. A relaxation stops, often at its first step in the second functional, once it is predicted to gain under 4 meV more in the first or 8 meV in the second, and that gain is counted. One that runs out of steps may have up to 50 meV left. The size correction (after Kumagai and Oba) uses a static permittivity of 10.4 to 19.5 by axis. Of two sites it is on the one that is lowest at a charge of +1, by 0.10 eV in PBEsol. Its other charges were started only there, and on another site its levels may differ.", "Only the nearest neighbours are listed, so longer bonds may be left out.", "The remaining notes are on the crystal's structure and ground state.", "In a wide-gap oxide of Ti, V, Nb, Ta, Mo or W, the gap in r²SCAN is typically 0 to 15% below the measured edge of absorption, by our tests.", "With spin–orbit coupling a gap in r²SCAN is usually too narrow, so it needn't be nearer the real one than the gap without."], "caution": "Some of these results are doubtful; see the notes after them.", "values": {"host_band_gap_eV": 7.4, "stable_charges": [1, 0], "further_charges_may_be_stable": true, "transition_levels": [{"charges": "+1/0", "above_valence_band_eV": 5.87, "below_conduction_band_eV": 1.53}]}, "structure": {"cell": {"a": 11.481, "b": 9.438, "c": 7.186, "beta": 126.06}, "sites": [["Ba", "4a", 0, 0.1181, 0], ["Ba", "4a", 0.2076, 0.3246, 0.6716], ["W", "4a", 0.3827, 0.031, 0.5483], ["O", "4a", 0.0583, 0.4077, 0.1783], ["O", "4a", 0.2833, 0.1835, 0.3929], ["O", "4a", 0.3674, 0.0607, 0.7919], ["F", "4a", 0.0022, 0.1507, 0.3785], ["F", "4a", 0.1886, 0.0834, 0.893], ["F", "4a", 0.32, 0.4628, 0.0567], ["F", "4a", 0.4619, 0.1664, 0.1905]], "relaxed_in": "r²SCAN", "starting_structure": "a calculated one from the Materials Project"}, "ground_state": {"method": "r²SCAN", "program": "our DFT code", "energy_above_hull_meV_per_atom": 0, "magnetic_order": "none"}, "notes_on_the_results": {"notes": ["VASP then ran DD-RSH-CAM on two of the defect's structures and on the perfect cell, with the atoms held. Those are the states that were stable in r²SCAN or might become so, and the hybrid hasn't tested any other charge. The valence-band top is the perfect cell's highest level, moved by r²SCAN's step from its k-point to the true top, and the gap of 7.4 eV is DD-RSH-CAM's by our DFT code. These values leave out spin–orbit coupling, which narrows the ground state's gap by 0.11 eV. DD-RSH-CAM's share of exact exchange falls from 100% at short range to 33% at long range, which is the inverse of the crystal's electronic permittivity, and is half way between at 0.3 Å. Where a band edge is made of d levels whose shell isn't full, DD-RSH-CAM's gap can be far too wide: by 1 to 3 eV in the monoxides from MnO to NiO (Liu et al., 2020, J. Phys.: Condens. Matter 32, 015502). In our tests it is 0.7 eV too wide in TiO₂, whose shell is empty, and in LiCoO₂, whose cobalt has no moment, it is 6.5 eV where HSE06 gives 4.2.", "As the Fermi level rises through the gap, the defect's charge goes from +1 to 0. (+1/0) lies 5.87 eV above the valence-band top and 1.53 eV below the conduction-band bottom. No negative state was found to be stable in the gap (but no starting structure put a second electron into the first one's distortion).", "Counting from the valence-band top, the study from r²SCAN's energies, in HSE06's gap of 5.3 eV, has (+1/0) at 4.27 eV. That puts (+1/0) 1.03 eV below HSE06's conduction-band bottom. That study's energy at a charge of 0 isn't plain r²SCAN's, whose self-interaction tends to spread a carrier. The trapped electron's energy is taken from its orbital, as calculated in the same structure without that carrier.", "At a charge of +1, it has 6 F at 2.33 to 2.66 Å and 3 O at 2.59 to 2.79 Å, where Ba had 7 F at 2.69 to 3.01 Å and 3 O at 2.83 to 2.92 Å (of which 1 F is now 3.30 Å away). At a charge of 0, with one unpaired electron and 72% of the atoms' spin on one W, it has 6 F at 2.35 to 2.65 Å and 3 O at 2.43 to 2.74 Å, where Ba had 7 F at 2.69 to 3.01 Å and 3 O at 2.83 to 2.92 Å (of which 1 F is now 3.44 Å away).", "At a charge of 0, DD-RSH-CAM leaves a force of 1.4 eV/Å, net of any in the perfect cell, on an atom, so that state might gain up to some tenths of an eV by relaxing. With self-interaction taken out, the study in r²SCAN traps an electron 1.03 eV from the conduction-band bottom, at a charge of 0. Methods can differ by half an eV or more on such a carrier, even on one structure.", "The 4f electrons of Pm are held in the core, so any band edge, level or trapping that they would bring is left out. At a charge of −1 the extra electrons spread widely from each of the search's usual starting structures that settled in PBEsol, whose conduction band lies too low. So four distorted starting structures were relaxed again at a k-point where that band lies 0.21 eV higher. None gave a settled structure with those electrons localised in the gap. A DX centre isn't ruled out."]}, "run_times": {"this_property": ["Our DFT code, r²SCAN DFPT permittivity and Born charges with their ground state (20 atoms, 32 k-points, further k-points of its own for the field's response): 19 s on 16 vCPUs (AMD EPYC).", "Our DFT code, RPA@r²SCAN dielectric matrix at one q-point with its ground state (20 atoms, 2 k-points, 1,313 empty bands, 150 eV screening cutoff): 19 s on 16 vCPUs (AMD EPYC).", "Our DFT code, DD-RSH-CAM single point (20 atoms, 18 k-points): 35 s on 16 vCPUs (Intel Xeon 6975P-C).", "Our DFT code, DD-RSH-CAM's screened stand-in single point with band energies (20 atoms, 18 k-points, bands at 2 k-points): 3.1 min on 16 vCPUs (Intel Xeon).", "Our DFT code, r²SCAN single point (20 atoms, 32 k-points): 19 s on 4 vCPUs (Intel Xeon).", "Our DFT code, HSE06 single point with band energies (20 atoms, 18 k-points, bands at 2 k-points): 53 s on 16 vCPUs (AMD EPYC).", "Our DFT code, r²SCAN single point with band energies (20 atoms, 60 k-points, bands at 4 k-points): 28 s on 4 vCPUs (Intel Xeon).", "Our DFT code, r²SCAN DFPT Γ-point phonons, permittivity and Born charges with their ground state (20 atoms, 32 k-points, further k-points of its own for the field's response): 57 s on 16 vCPUs (AMD EPYC).", "pydefect, finite-size charge corrections, 21 runs: 1 to 4 s each on 4 vCPUs, summing to 46 s.", "Its runs, timed or not, include those on the perfect crystal, and the semilocal search for the defect's structures."]}}